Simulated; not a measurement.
{"formula": "Mg2Ga2Se2S3", "space_group": "P-3m1", "property": "Bader charges", "method": {"name": "r²SCAN+rVV10, with Bader's analysis of the density", "program": "our DFT code", "known_error": "In our tests on over 100 crystals, our DFT code's and VASP's mean charges of an element differed by 0.01 e in the median, and by about 0.3 e at most, in perchlorates, where our DFT code's match a calculation with all the electrons."}, "notes": ["Sites are numbered by element in the order of the structure's list, and are given only where an element's atoms differ by 0.05 e or more.", "A Bader charge is not an oxidation state: in a salt it's usually smaller, and in an alloy it also counts how the atoms share the space.", "Our own script averages the atoms' charges, and gives any maximum of the density on a bond between two like atoms of a non-metal or metalloid to those atoms.", "The remaining notes are on the crystal's structure and ground state.", "The gap in r²SCAN+rVV10 is typically 20 to 30% too narrow, by our tests."], "values": {"mean_charges_e": {"Mg": 1.71, "Ga": 1.15, "Se": -0.74, "S": -1.42}, "charges_of_unlike_sites_e": {"S1": -1.67, "S2": -1.29}, "mean_basin_volumes_Å3": {"Mg": 5.7, "Ga": 13.7, "Se": 32.3, "S": 29.5}}, "structure": {"cell": {"a": 3.777, "c": 15.534}, "sites": [["Mg", "2d", "1/3", "2/3", 0.0964], ["Ga", "2d", "1/3", "2/3", 0.6789], ["Se", "2d", "1/3", "2/3", 0.3934], ["S", "1a", 0, 0, 0], ["S", "2d", "1/3", "2/3", 0.8193]], "relaxed_in": "r²SCAN+rVV10", "starting_structure": "a calculated one, made by putting other elements into a structure from the Materials Project or the Crystallography Open Database and relaxing it with the learned potential PET-OMat"}, "ground_state": {"method": "r²SCAN+rVV10", "program": "our DFT code", "energy_above_hull_meV_per_atom": 2, "magnetic_order": "none"}, "run_times": {"this_property": ["Our DFT code, r²SCAN+rVV10 single point with Bader charges (9 atoms, 225 k-points): 14 s on 4 vCPUs (AMD EPYC)."]}}